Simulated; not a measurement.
{"formula": "Sr2SnSb4", "space_group": "P-4m2", "property": "Bader charges", "method": {"name": "r²SCAN+rVV10, with Bader's analysis of the density", "program": "our DFT code", "known_error": "In our tests on over 100 crystals, our DFT code's and VASP's mean charges of an element differed by 0.01 e in the median, and by about 0.3 e at most, in perchlorates, where our DFT code's match a calculation with all the electrons."}, "notes": ["Sites are numbered by element in the order of the structure's list, and are given only where an element's atoms differ by 0.05 e or more.", "A Bader charge is not an oxidation state: in a salt it's usually smaller, and in an alloy it also counts how the atoms share the space.", "Our own script averages the atoms' charges, and gives any maximum of the density on a bond between two like atoms of a non-metal or metalloid to those atoms.", "Electrons between the atoms, as in an electride, count as an atom's unless the density has a maximum there.", "The values leave out spin–orbit coupling."], "values": {"mean_charges_e": {"Sr": 1.38, "Sn": 0.26, "Sb": -0.76}, "charges_of_unlike_sites_e": {"Sb1": -0.63, "Sb2": -0.63, "Sb3": -0.88}, "mean_basin_volumes_Å3": {"Sr": 20.3, "Sn": 29.4, "Sb": 39.2}}, "structure": {"cell": {"a": 4.417, "c": 11.617}, "sites": [["Sr", "2g", 0, 0.5, 0.2744], ["Sn", "1a", 0, 0, 0], ["Sb", "1c", 0.5, 0.5, 0.5], ["Sb", "1d", 0, 0, 0.5], ["Sb", "2g", 0, 0.5, 0.8443]], "relaxed_in": "r²SCAN+rVV10", "starting_structure": "a calculated one from the Alexandria database"}, "ground_state": {"method": "r²SCAN+rVV10", "program": "our DFT code", "energy_above_hull_meV_per_atom": 63, "magnetic_order": "none"}, "run_times": {"this_property": ["Our DFT code, r²SCAN+rVV10 single point with Bader charges (7 atoms, 384 k-points): 38 s on 4 vCPUs (Intel Xeon)."]}}